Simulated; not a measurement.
{"formula": "C15H12N2O6", "space_group": "P-1", "property": "orbital make-up of the electronic states", "method": {"name": "r²SCAN+rVV10, with Löwdin's projections of the states", "program": "our DFT code", "known_error": "In our tests on 61 crystals, our DFT code and VASP agreed within 0.05 eV on a centre and 1 point on a share nine times in ten, but another choice of orbitals often changes a share by 10 to 60% of itself, and typically moves a centre by 0.1 eV, or by 0.3 for an early metal's d and 0.7 for a metal's p."}, "notes": ["Our DFT code projects the states on free atoms' orbitals, made orthogonal by Löwdin's method, and our own script averages over energy, so counts and shares are approximate.", "A shell's centre is the mean energy of the middle 80% of its filled states, over all its element's atoms, and its marks are the means around their 10% and 90% points. Its count includes its share of the bonds, so a formally empty shell has one too.", "Energies are from the valence-band top, and states are counted down to −12 eV. A shell may have gaps between its marks, so its centre is a mean and needn't be a level. Weight in a distant band can pull a mark far out, and the centre too.", "The shares of the highest filled and the lowest empty state are means over any states that are degenerate with them. Those within 0.3 eV can differ, since a flatter band nearby can outweigh that state.", "The rest of the states lies in shells that aren't named, such as most elements' outer s, or in no orbital, as between the atoms.", "The remaining notes are on the crystal's structure and ground state.", "In a crystal of molecules, the gap in r²SCAN+rVV10 was typically 35 to 45% narrower than by G₀W₀ in our tests."], "caution": "Some of these results are doubtful; see the notes after them.", "values": {"filled_shells": {"C 2p": {"electrons_per_atom": 2.6, "centre_eV": -4.62, "lower_mark_eV": -9.3, "upper_mark_eV": -0.9}, "H 1s": {"electrons_per_atom": 0.7, "centre_eV": -5.06, "lower_mark_eV": -9.2, "upper_mark_eV": -2.3}, "O 2p": {"electrons_per_atom": 4.5, "centre_eV": -3.23, "lower_mark_eV": -7.6, "upper_mark_eV": -0.5}, "N 2p": {"electrons_per_atom": 2.7, "centre_eV": -6.25, "lower_mark_eV": -10.5, "upper_mark_eV": -0.4}}, "shares_within_0.3_eV_of_the_valence_band_top_percent": {"C 2p": 50, "O 2p": 34, "N 2p": 13, "H 1s": 1, "the rest": 2}, "shares_within_0.3_eV_of_the_conduction_band_bottom_percent": {"O 2p": 49, "N 2p": 36, "C 2p": 12, "H 1s": 1, "the rest": 3}, "shares_of_the_highest_filled_state_percent": {"C 2p": 59, "O 2p": 31, "N 2p": 7, "H 1s": 1, "the rest": 1}, "shares_of_the_lowest_empty_state_percent": {"O 2p": 49, "N 2p": 35, "C 2p": 11, "H 1s": 1, "the rest": 3}}, "structure": {"cell": {"a": 6.598, "b": 8.084, "c": 12.836, "alpha": 76.11, "beta": 78.27, "gamma": 79.93}, "sites": [["C", "2i", 0.0546, 0.2683, 0.0206], ["C", "2i", 0.0578, 0.107, 0.2236], ["C", "2i", 0.1503, 0.1283, 0.1036], ["C", "2i", 0.2618, 0.2829, 0.0429], ["C", "2i", 0.2718, 0.6934, 0.4665], ["C", "2i", 0.284, 0.4027, 0.1119], ["C", "2i", 0.2824, 0.4936, 0.3349], ["C", "2i", 0.3066, 0.2797, 0.6362], ["C", "2i", 0.3651, 0.6121, 0.3825], ["C", "2i", 0.3758, 0.484, 0.7495], ["C", "2i", 0.3952, 0.7872, 0.5006], ["C", "2i", 0.3978, 0.1392, 0.2522], ["C", "2i", 0.3979, 0.2002, 0.5495], ["C", "2i", 0.4289, 0.3746, 0.668], ["C", "2i", 0.4386, 0.3202, 0.1896], ["H", "2i", 0.0499, 0.2355, 0.9444], ["H", "2i", 0.0793, 0.6519, 0.9449], ["H", "2i", 0.1132, 0.6793, 0.5072], ["H", "2i", 0.1326, 0.4405, 0.1589], ["H", "2i", 0.1459, 0.2711, 0.6748], ["H", "2i", 0.3372, 0.5209, 0.0599], ["H", "2i", 0.3042, 0.1294, 0.52], ["H", "2i", 0.3275, 0.8479, 0.5688], ["H", "2i", 0.3959, 0.2516, 0.983], ["H", "2i", 0.4028, 0.6976, 0.8559], ["H", "2i", 0.4679, 0.0464, 0.2017], ["H", "2i", 0.4691, 0.1037, 0.325], ["O", "2i", 0.1099, 0.4497, 0.3549], ["O", "2i", 0.1218, 0.9164, 0.743], ["O", "2i", 0.1799, 0.1195, 0.2914], ["O", "2i", 0.2155, 0.5047, 0.8135], ["O", "2i", 0.2563, 0.8377, 0.1453], ["O", "2i", 0.2902, 0.9651, 0.9746], ["N", "2i", 0.2375, 0.966, 0.0717], ["N", "2i", 0.4482, 0.4358, 0.2592]], "relaxed_in": "r²SCAN+rVV10", "starting_structure": "a measured one from the Crystallography Open Database"}, "ground_state": {"method": "r²SCAN+rVV10", "program": "our DFT code", "energy_above_hull_meV_per_atom": 339, "magnetic_order": "none"}, "notes_on_the_results": {"notes": ["What a shell has below the lowest energy that is counted, as in the 2s bands of N, O and F, is left out, so its count can be short. That limit may run through a band here, so the marks and centres of N 2p may depend on it."]}, "run_times": {"this_property": ["Our DFT code, r²SCAN+rVV10 single point with density of states (70 atoms, 48 k-points, 315-point k-mesh for the density of states): 8.8 min on 16 vCPUs (Intel Xeon)."]}}